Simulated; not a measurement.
{"formula": "Sr4AuGa3", "space_group": "Pmm2", "property": "electric field gradients and quadrupole couplings", "method": {"name": "r²SCAN", "program": "dft", "known_error": "These runs use's own PAW data, which differ from the ground state's."}, "notes": ["The gradients are for atoms at rest. Vzz is the tensor's principal value of largest size. A coupling is the size of eQVzz/h, for the isotope's tabulated quadrupole moment Q (Stone, IAEA, INDC(NDS)-0833, 2021). A site's number counts its element's sites in the structure's order.", "Spin–orbit coupling is left out, which can move the gradients at and beside Au. In our tests it moved some heavy elements' by next to nothing, and Bi's in Bi₂Se₃ by over half."], "caution": "Some of these results are doubtful; see the notes after them.", "structure": {"cell": {"a": 4.473, "b": 4.842, "c": 11.381}, "sites": [["Sr", "1a", 0, 0, 0], ["Sr", "1b", 0, 0.5, 0.4978], ["Sr", "1c", 0.5, 0, 0.7146], ["Sr", "1d", 0.5, 0.5, 0.2125], ["Au", "1a", 0, 0, 0.2963], ["Ga", "1b", 0, 0.5, 0.7969], ["Ga", "1c", 0.5, 0, 0.4109], ["Ga", "1d", 0.5, 0.5, 0.9158]], "relaxed_in": "r²SCAN", "starting_structure": "a calculated one from the Alexandria database"}, "values": {"sites": {"Sr1": {"Vzz_1e21_V_per_m2": 1.79, "asymmetry": 0.46, "isotope": "87Sr", "quadrupole_coupling_size_MHz": 13.2, "highest_NQR_line_MHz": 2.16}, "Sr2": {"Vzz_1e21_V_per_m2": -1.96, "asymmetry": 0.49, "isotope": "87Sr", "quadrupole_coupling_size_MHz": 14.4, "highest_NQR_line_MHz": 2.36}, "Sr3": {"Vzz_1e21_V_per_m2": 2.26, "asymmetry": 0.39, "isotope": "87Sr", "quadrupole_coupling_size_MHz": 16.6, "highest_NQR_line_MHz": 2.74}, "Sr4": {"Vzz_1e21_V_per_m2": 4.9, "asymmetry": 0.75, "isotope": "87Sr", "quadrupole_coupling_size_MHz": 36.1, "highest_NQR_line_MHz": 5.73}, "Au": {"Vzz_1e21_V_per_m2": -22.9, "asymmetry": 0.22, "Vzz_axis": "along a", "isotope": "197Au", "quadrupole_coupling_size_MHz": 303, "highest_NQR_line_MHz": 153}, "Ga1": {"Vzz_1e21_V_per_m2": -2.72, "asymmetry": 0.77, "isotope": "69Ga", "quadrupole_coupling_size_MHz": 11.2, "highest_NQR_line_MHz": 6.15}, "Ga2": {"Vzz_1e21_V_per_m2": 1.59, "asymmetry": 0.25, "isotope": "69Ga", "quadrupole_coupling_size_MHz": 6.56, "highest_NQR_line_MHz": 3.31}, "Ga3": {"Vzz_1e21_V_per_m2": 2.64, "asymmetry": 0.85, "isotope": "69Ga", "quadrupole_coupling_size_MHz": 10.9, "highest_NQR_line_MHz": 6.08}}}, "ground_state": {"method": "r²SCAN", "program": "dft", "energy_above_hull_meV_per_atom": 46, "magnetic_order": "none"}, "notes_on_the_results": {"notes": ["By Löwdin's projections in the DFT code, Au's d orbitals hold 9.63 electrons, and dxy + dx²−y² − (dxz + dyz)/2 − dz² is +0.06, with z along the axis of Vzz. These counts move charge from anions to cations, so they compare only between sites with like neighbours, and to about 0.03 electron. A positive imbalance makes Vzz more positive, but uneven p orbitals, which aren't counted, often outweigh it.", "The gradient at Au is less sure than the known error says. Those of linear gold(I) were 11 to 38% too small, and those of square-planar gold(III) up to 1.9 mm/s off, most of all where the measured one is near zero.", "At Sr1, Sr2, Sr3, Sr4, Ga1, Ga2 and Ga3, a coarser mesh of k-points may change the gradient by up to a quarter, or by 0.04 × 10²¹ V/m² where it is small.", "Where the asymmetry is near 1, Vzz's sign and axis say little."]}, "run_times": {"this_property": ["r²SCAN single point with electric field gradients (8 atoms, 1,560 k-points): 2.0 min on 4 vCPUs (Intel Xeon).", "r²SCAN single point with electric field gradients on a coarser k-mesh as a check (8 atoms, 720 k-points): 2.0 min on 4 vCPUs (Intel Xeon).", "r²SCAN single point (8 atoms, 336 k-points): 47 s on 4 vCPUs (AMD EPYC).", "Together these used 19 vCPU-minutes."]}}